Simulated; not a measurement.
{"formula": "ErSi2", "space_group": "P6/mmm", "property": "relaxed structure and ground state", "method": {"name": "PBEsol", "program": "our DFT code", "in_general": "The crystal is relaxed with density functional theory in our DFT code, a plane-wave PAW code, using PBEsol, a GGA functional, with spin. DFT starts from a learned potential's guess (PET-MAD or PET-OMat) where that lies near the starting structure, and from the starting structure too where the guess goes far. A few collinear magnetic orders are tried wherever a moment survives, and the relaxation keeps the starting symmetry unless such an order lowers it. All this is at 0 K, for perfectly ordered crystals, without zero-point energy, spin–orbit coupling, a Hubbard U or long-range dispersion forces.", "caveats": ["Holding 4f in the core can leave false steps in formation energy against La and Lu, which keep it in the valence. We haven't measured them in PBEsol. A frozen 4f shell overstates the lanthanides' contraction. In our r²SCAN tests against measured cells, insulators' volumes were typically 2% too large with Pr or Nd and 1 to 2% too small with Dy to Tm, against 0.5% too large with Y, La or Lu.", "The real crystal lacks some of its Si. This is the ideal structure, with none missing.", "Our PAW files hold the 4f electrons of Er in the core, as those of a trivalent ion, so its 4f moments and levels are left out unless a method treats that shell by name."]}, "notes": ["Er is calculated as trivalent, with its 4f electrons held in the core, so their moment and levels are left out. Its PAW file is pslibrary's, regenerated by Quantum ESPRESSO 7.5's atomic code with an added f projector that was set by agreement with VASP.", "Holding 4f in the core can leave false steps in formation energy against La and Lu, which keep it in the valence. We haven't measured them in PBEsol. A frozen 4f shell overstates the lanthanides' contraction. In our r²SCAN tests against measured cells, insulators' volumes were typically 2% too large with Pr or Nd and 1 to 2% too small with Dy to Tm, against 0.5% too large with Y, La or Lu."], "structure": {"cell": {"a": 4.057, "c": 3.806}, "sites": [["Er", "1a", 0, 0, 0], ["Si", "2d", "1/3", "2/3", 0.5]], "relaxed_in": "PBEsol", "starting_structure": "a calculated one from the Materials Project", "before_relaxation": {"space_group": "P6/mmm", "cell": {"a": 4.07, "c": 3.862}, "sites": [["Er", "1a", 0, 0, 0], ["Si", "2d", "1/3", "2/3", 0.5]]}}, "values": {"volume_Å3_per_atom": 18.08, "density_g_per_cm3": 6.84, "formation_energy_eV_per_atom": -0.573, "band_gap_eV": 0.0, "magnetic_order_without_4f_moments": "none"}, "notes_on_the_results": {"notes": ["Relaxed ErSi₂: space group P6/mmm, 3 atoms in the primitive cell, 18.08 Å³ per atom, 6.84 g/cm³", "Neighbours: Er has 12 Si at 3.02 Å. Si has 3 Si at 2.34 Å and 6 Er at 3.02 Å. The shortest Er–Er distance is 3.81 Å.", "Formation energy: −0.573 eV per atom, from hcp Er (space group P6_3/mmc) and Si (space group Fd-3m).", "Magnetism: no moments. No lower state came from starting with parallel or opposed spins. Er's 4f moment is left out, since its 4f electrons are held in the core.", "Band gap (PBEsol): none, so it is a metal. The density of states at the Fermi level, averaged over about 0.1 eV, is 0.63 per eV per atom."]}, "run_times": {"this_calculation": ["The learned potential PET-OMat, first guess at the structure, which DFT may not use (3 atoms): 8 s on 4 vCPUs (AMD EPYC).", "Our DFT code, PBEsol single point, 11 runs: from 2 s (3 atoms, 10×10×10 k-mesh, light settings) to 35 s (6 atoms, 500 k-points, spin-polarised, light settings) on 4 vCPUs (Intel Xeon), summing to 1.7 min.", "Our DFT code, PBEsol relaxation, 2 runs (3 atoms, 5 steps): 17 s (810 k-points) and 51 s (4,608 k-points) on 4 vCPUs (Intel Xeon).", "Our DFT code, PBEsol single point with band energies (3 atoms, 10×10×10 k-mesh, bands at 288 k-points): 9 s on 4 vCPUs (Intel Xeon).", "Together these used 13 vCPU-minutes."]}}